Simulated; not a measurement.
{"material": "amorphous SiO₂/largely crystalline HfO₂ with an oxide layer of 75% Pm and 25% Eu", "family": "dipole layers between amorphous silica and largely crystalline hafnia", "design": {"dopant": "Eu", "codopant": "Pm", "share": 75}, "added_cations_1e14_per_cm2": {"Eu": 1.81, "Pm": 5.44}, "method": "Learned potentials made this structure. NEP89 quenched the two films, and PET-MAD relaxed them, and then, with every mass set to 25 u, melted the middle of the stack at 5000 K, held it at 3200 K for 4.5 ps, cooled it to 1400 K in 9 ps and then to 100 K, and relaxed it. r²SCAN in VASP at 420 eV (PAW, Γ point, dipole correction) then relaxed it for up to 12 steps, towards 0.12 eV/Å. Atoms tagged 0 stayed where the potentials put them, and those tagged 2 moved as one body. A threshold shift is the vacuum step of a blank, which is the same stack with a layer of HfO₂, less this stack's. The learned potential is poor for open 4f shells, so it melted Y in place of Eu, and only the DFT relaxation tells the two apart. There Eu is trivalent, with its 4f electrons held in the core, so their levels are left out of the gap. The learned potential is poor for open 4f shells, so it melted La in place of Pm, and only the DFT relaxation tells the two apart. There Pm is trivalent, with its 4f electrons held in the core, so their levels are left out of the gap. Our DFT code has no PAW file of Eu, Gd or Yb with 4f in the core, so VASP calculated these cells. The undoped ones are our DFT code's.", "check_against_measurements": "This method missed its check: for six elements, differences between mean shifts were 0.32 V off, where 0.25 was allowed and predicting no change gives 0.44. That supports a large change's direction, and not its size. The other quantities are unchecked. No measured shift was compared for Eu. No measured shift was compared for Pm.", "limits": "There is no silicon channel, gate metal or fixed charge, and the layer was put at the interface by hand. The potentials have no explicit long-range electrostatics. PET-MAD's energies favour large dipoles more than r²SCAN's do, so it probably exaggerates differences between layers. The slab's free faces can set its gap. The melt's height is fixed by an assumed volume for each oxide, which the added thickness mostly repeats.", "note": "This is one small glass. Its step scatters from glass to glass by 0.6 to 1.2 V, depending on the layer, so only the mean of many is a prediction. A state's shares are of its weight inside VASP's PAW spheres, and another division would give other shares.", "caution": "Some of these results are doubtful; see the notes after them.", "zero_of_the_shifts": "The blank only adds HfO₂ to HfO₂, which should shift nothing, yet its vacuum step lies 0.26 ± 0.05 V from that of the stack with no layer, for an unknown cause. So the zero of these shifts is unsure by about that much, and those from the blank were mostly more negative than the measured ones.", "threshold_shift_of_all_cells_V": {"mean": -0.5, "standard_error": 0.063, "cells": 128, "mean_from_the_stack_with_no_layer": -0.236}, "r2SCAN": {"vacuum_step_hafnia_less_silica_eV": -0.596, "slab_gap_eV": 4.274, "highest_filled_state_shares": {"O": 0.94, "Si": 0.0, "Hf": 0.06, "Pm": 0.0, "Eu": 0.0}, "lowest_empty_state_shares": {"O": 0.38, "Si": 0.16, "Hf": 0.06, "Pm": 0.32, "Eu": 0.09}, "threshold_shift_V": -0.634, "largest_force_left_eV_per_angstrom": 0.431, "dopants": {"Eu": {"effective_coordination_number": 4.49, "oxygen_bond_angstrom": 2.236, "share_of_its_oxygens_on_Si": 0.5, "share_of_its_oxygens_on_Hf": 0.2}, "Pm": {"effective_coordination_number": 4.97, "oxygen_bond_angstrom": 2.351, "share_of_its_oxygens_on_Si": 0.35, "share_of_its_oxygens_on_Hf": 0.61}}, "Si_O_Si_bridges": 43, "oxygens_on_one_Si": 10, "O_O_bonds": 0}, "structure_from_the_learned_potentials": {"cell_angstrom": [10.5, 10.5, 29.0], "elements": "O Si O O Si Si O O O O O Si O Si O Si O O Si O O O O Si Si O Si O Si O Si O O O Si Si O O Si O O O Si O Si O Si Si Si O O O Si Si O O O Si O O O O O O O Si O O O O O O O O O Hf Hf O O O O O O O O Hf O O O O O O O Hf O O O O O O Hf Hf O O O O Hf O Hf Hf O O O Hf Hf O O O O Hf O O O Hf O Hf O O O Hf Hf Hf O Hf O Hf O Hf Hf Hf Hf O O Hf Pm O O O Pm O O O O O Eu Pm Eu O O O Pm Pm O Pm", "tags": "10000011001001100010110110111100101010111001000100110000111000100000101021221112222212211222121221111221111112211112122111212222222222111122111111111111111111111111", "positions_angstrom": [[8.839, 9.266, 9.464], [5.124, 1.172, 6.058], [5.323, 3.706, 8.396], [8.865, 1.651, 5.761], [7.66, 2.62, 6.28], [10.136, 1.412, 6.731], [0.615, 4.443, 13.306], [5.339, 8.747, 11.95], [8.237, 4.099, 6.027], [4.528, 6.225, 8.402], [1.896, 6.877, 11.082], [8.641, 9.618, 7.888], [7.549, 8.554, 5.036], [4.132, 8.281, 12.992], [2.683, 8.868, 12.513], [0.167, 6.698, 8.422], [8.772, 8.165, 7.186], [3.753, 8.69, 8.863], [2.952, 10.096, 9.258], [9.89, 0.076, 7.609], [10.221, 4.012, 10.169], [5.518, 10.44, 18.089], [0.75, 8.021, 7.626], [9.342, 8.247, 10.629], [1.601, 8.417, 11.378], [2.434, 0.303, 7.922], [6.601, 8.82, 10.955], [7.916, 7.891, 11.402], [2.704, 2.34, 10.337], [3.149, 3.898, 9.631], [5.025, 7.752, 8.447], [9.002, 6.321, 5.218], [6.368, 2.051, 10.14], [10.246, 2.674, 7.76], [8.628, 2.057, 13.716], [6.013, 2.256, 8.593], [10.479, 8.676, 11.702], [3.163, 4.462, 6.999], [10.256, 2.604, 9.423], [2.544, 2.856, 11.858], [7.132, 10.338, 10.98], [3.552, 1.296, 5.678], [1.809, 5.321, 6.696], [4.31, 6.694, 13.206], [9.44, 5.14, 6.246], [1.423, 5.681, 8.249], [2.34, 0.419, 6.312], [9.813, 4.769, 14.189], [8.935, 7.883, 5.577], [7.305, 10.165, 7.163], [1.777, 9.492, 10.165], [10.16, 1.634, 14.0], [4.047, 4.688, 8.391], [1.264, 8.144, 6.077], [5.156, 1.198, 7.696], [0.493, 4.634, 5.976], [6.174, 8.099, 9.548], [7.69, 1.357, 10.805], [9.055, 1.585, 9.96], [9.471, 5.82, 7.723], [0.996, 1.225, 5.906], [10.416, 8.448, 5.173], [9.056, 6.164, 13.874], [2.024, 6.709, 5.83], [6.22, 2.295, 5.568], [6.49, 9.203, 6.115], [7.465, 2.416, 7.884], [5.609, 8.139, 6.971], [10.033, 6.989, 9.867], [2.268, 9.375, 5.79], [1.232, 1.966, 9.758], [5.518, 10.246, 5.38], [4.437, 5.02, 23.914], [6.774, 7.612, 14.269], [6.922, 10.269, 22.146], [8.397, 3.269, 23.533], [9.703, 6.69, 19.77], [0.308, 7.002, 18.193], [8.408, 8.279, 19.528], [1.672, 3.266, 22.147], [4.44, 8.518, 23.91], [6.919, 3.27, 22.15], [9.644, 3.278, 21.946], [4.44, 1.519, 23.911], [5.541, 7.233, 18.037], [5.807, 5.02, 22.441], [4.397, 10.271, 21.953], [7.94, 2.671, 19.821], [0.385, 8.514, 20.294], [1.672, 6.766, 22.15], [1.997, 1.514, 23.961], [9.692, 1.521, 23.899], [10.076, 2.988, 17.898], [0.558, 5.016, 22.432], [7.713, 1.119, 14.684], [7.251, 8.52, 23.962], [1.996, 5.014, 23.962], [7.222, 2.858, 16.94], [3.163, 8.371, 19.817], [2.811, 10.28, 18.156], [1.755, 8.507, 18.405], [0.562, 8.515, 22.43], [4.393, 6.771, 21.955], [3.034, 1.483, 20.01], [0.18, 1.448, 20.142], [8.056, 0.19, 18.639], [6.672, 1.77, 18.71], [5.002, 2.988, 18.283], [6.779, 8.812, 18.423], [0.562, 1.515, 22.429], [7.252, 1.518, 23.96], [10.227, 4.601, 15.761], [2.676, 7.372, 17.063], [9.567, 10.085, 19.826], [3.881, 3.492, 19.813], [1.997, 8.517, 23.961], [7.384, 9.036, 16.504], [6.921, 6.769, 22.151], [1.674, 10.266, 22.144], [1.586, 1.398, 18.384], [8.74, 5.067, 18.952], [5.681, 8.666, 20.261], [9.69, 5.021, 23.906], [9.735, 3.357, 19.838], [9.692, 8.517, 23.902], [8.398, 6.767, 23.534], [4.392, 3.274, 21.956], [9.645, 6.77, 21.945], [7.25, 5.019, 23.964], [3.142, 3.265, 23.54], [8.398, 10.267, 23.531], [5.809, 1.518, 22.439], [9.648, 10.27, 21.945], [3.144, 10.265, 23.537], [3.19, 5.421, 19.275], [8.624, 4.287, 17.083], [1.354, 1.49, 16.356], [4.564, 6.749, 19.785], [3.144, 6.765, 23.54], [5.81, 8.519, 22.439], [4.17, 10.319, 19.777], [5.451, 5.0, 20.357], [0.357, 5.034, 20.347], [8.418, 7.575, 15.367], [4.518, 6.82, 15.718], [3.571, 0.952, 10.063], [9.931, 8.823, 15.344], [5.869, 4.992, 14.904], [2.018, 2.505, 14.412], [2.228, 3.264, 18.557], [4.315, 1.764, 15.016], [8.535, 3.696, 14.017], [3.18, 4.536, 15.797], [5.588, 1.361, 20.347], [5.048, 3.428, 16.102], [5.728, 10.498, 15.333], [1.372, 4.827, 11.258], [0.26, 10.1, 18.205], [8.055, 6.11, 16.611], [7.926, 2.004, 12.25], [9.68, 0.32, 16.083], [6.674, 5.774, 13.085], [4.325, 8.963, 14.463], [1.63, 5.141, 17.406]]}, "structure_after_r2SCAN": {"cell_angstrom": [10.5, 10.5, 29.0], "elements": "O Si O O Si Si O O O O O Si O Si O Si O O Si O O O O Si Si O Si O Si O Si O O O Si Si O O Si O O O Si O Si O Si Si Si O O O Si Si O O O Si O O O O O O O Si O O O O O O O O O Hf Hf O O O O O O O O Hf O O O O O O O Hf O O O O O O Hf Hf O O O O Hf O Hf Hf O O O Hf Hf O O O O Hf O O O Hf O Hf O O O Hf Hf Hf O Hf O Hf O Hf Hf Hf Hf O O Hf Pm O O O Pm O O O O O Eu Pm Eu O O O Pm Pm O Pm", "tags": "10000011001001100010110110111100101010111001000100110000111000100000101021221112222212211222121221111221111112211112122111212222222222111122111111111111111111111111", "positions_angstrom": [[8.833, 9.253, 9.457], [5.124, 1.172, 6.058], [5.323, 3.706, 8.396], [8.865, 1.651, 5.761], [7.66, 2.62, 6.28], [10.136, 1.412, 6.731], [0.612, 4.566, 13.234], [5.282, 8.864, 11.862], [8.237, 4.099, 6.027], [4.528, 6.225, 8.402], [1.916, 6.949, 11.0], [8.641, 9.618, 7.888], [7.549, 8.554, 5.036], [4.158, 8.377, 12.975], [2.667, 8.887, 12.535], [0.167, 6.698, 8.422], [8.772, 8.165, 7.186], [3.753, 8.69, 8.863], [2.966, 10.109, 9.262], [9.89, 0.076, 7.609], [10.127, 4.048, 10.124], [5.637, 10.567, 17.861], [0.75, 8.021, 7.626], [9.327, 8.24, 10.636], [1.601, 8.462, 11.378], [2.434, 0.303, 7.922], [6.599, 8.849, 10.944], [7.889, 7.882, 11.393], [2.729, 2.358, 10.371], [3.174, 3.905, 9.629], [5.025, 7.752, 8.447], [9.002, 6.321, 5.218], [6.384, 2.035, 10.135], [10.246, 2.674, 7.76], [8.633, 2.23, 13.72], [6.013, 2.256, 8.593], [10.47, 8.7, 11.686], [3.163, 4.462, 6.999], [10.238, 2.625, 9.424], [2.612, 2.878, 11.889], [7.191, 10.345, 11.002], [3.552, 1.296, 5.678], [1.809, 5.321, 6.696], [4.417, 6.798, 13.195], [9.44, 5.14, 6.246], [1.423, 5.681, 8.249], [2.34, 0.419, 6.312], [9.819, 4.952, 14.107], [8.935, 7.883, 5.577], [7.305, 10.165, 7.163], [1.783, 9.558, 10.185], [10.168, 1.832, 14.026], [4.047, 4.688, 8.391], [1.264, 8.144, 6.077], [5.156, 1.198, 7.696], [0.493, 4.634, 5.976], [6.18, 8.133, 9.528], [7.721, 1.368, 10.816], [9.07, 1.568, 9.937], [9.471, 5.82, 7.723], [0.996, 1.225, 5.906], [10.416, 8.448, 5.173], [9.061, 6.353, 13.766], [2.024, 6.709, 5.83], [6.22, 2.295, 5.568], [6.49, 9.203, 6.115], [7.465, 2.416, 7.884], [5.609, 8.139, 6.971], [10.017, 6.983, 9.863], [2.268, 9.375, 5.79], [1.236, 2.055, 9.798], [5.518, 10.246, 5.38], [4.531, 5.132, 23.707], [6.833, 7.859, 14.208], [7.015, 10.38, 21.939], [8.49, 3.381, 23.326], [9.784, 6.814, 19.605], [0.43, 7.054, 18.048], [8.524, 8.429, 19.338], [1.765, 3.378, 21.94], [4.533, 8.63, 23.703], [7.012, 3.382, 21.944], [9.738, 3.389, 21.739], [4.533, 1.63, 23.704], [5.627, 7.41, 17.812], [5.9, 5.132, 22.234], [4.491, 10.383, 21.746], [8.093, 2.711, 19.673], [0.489, 8.641, 20.099], [1.766, 6.877, 21.942], [2.091, 1.626, 23.754], [9.785, 1.633, 23.692], [10.093, 3.333, 17.685], [0.652, 5.128, 22.225], [7.722, 1.329, 14.729], [7.345, 8.632, 23.755], [2.09, 5.125, 23.755], [7.269, 3.147, 16.906], [3.27, 8.438, 19.606], [2.933, 10.344, 17.992], [1.855, 8.572, 18.21], [0.655, 8.627, 22.223], [4.487, 6.883, 21.748], [3.17, 1.567, 19.83], [0.281, 1.562, 19.924], [8.183, 0.326, 18.428], [6.797, 1.902, 18.55], [5.022, 3.019, 18.18], [6.914, 8.943, 18.22], [0.656, 1.627, 22.222], [7.346, 1.63, 23.754], [10.22, 4.88, 15.673], [2.736, 7.412, 16.867], [9.672, 10.203, 19.631], [3.915, 3.616, 19.65], [2.091, 8.629, 23.754], [7.498, 9.282, 16.329], [7.014, 6.88, 21.944], [1.768, 10.378, 21.937], [1.726, 1.455, 18.268], [8.724, 5.224, 18.932], [5.794, 8.78, 20.045], [9.784, 5.133, 23.7], [9.851, 3.491, 19.645], [9.786, 8.629, 23.695], [8.491, 6.879, 23.327], [4.486, 3.386, 21.749], [9.738, 6.882, 21.738], [7.344, 5.13, 23.757], [3.236, 3.377, 23.333], [8.492, 10.379, 23.324], [5.903, 1.63, 22.232], [9.741, 10.381, 21.738], [3.238, 10.377, 23.33], [3.343, 5.536, 18.94], [8.622, 4.603, 17.019], [1.378, 1.616, 16.275], [4.666, 6.861, 19.569], [3.237, 6.877, 23.333], [5.904, 8.631, 22.232], [4.302, 10.412, 19.582], [5.515, 5.116, 20.164], [0.455, 5.171, 20.157], [8.537, 7.84, 15.239], [4.632, 7.054, 15.664], [3.585, 0.977, 10.046], [10.035, 9.078, 15.203], [5.94, 5.262, 15.035], [2.074, 2.686, 14.394], [2.179, 3.383, 18.528], [4.349, 1.821, 14.886], [8.522, 3.891, 13.906], [3.005, 4.396, 15.594], [5.734, 1.403, 20.159], [5.043, 3.535, 16.003], [5.785, 10.629, 15.275], [1.367, 4.866, 11.182], [0.373, 10.208, 18.018], [8.246, 6.523, 16.638], [7.987, 2.037, 12.238], [9.751, 0.524, 16.013], [6.724, 5.99, 13.165], [4.402, 9.081, 14.428], [1.668, 5.205, 17.266]]}, "notes_on_the_results": {"known_limit": "Where our DFT code holds a lanthanide's 4f shell in the core, it uses pslibrary's PAW files with an added f projector. That projector was set by agreement with VASP, so a repeat in VASP isn't wholly independent. "}, "run_times": ["melt and quench of 2 cells with the learned potential PET-MAD, 64 runs (164 atoms): 1,916 to 7,999 s each on 4 vCPUs (AMD EPYC, Intel Xeon).", "r²SCAN relaxation in VASP, 128 runs (164 atoms): 861 to 7,116 s each on 16 vCPUs (AMD EPYC, Intel Xeon).", "HSE06 single point in VASP, 4 runs (164 atoms): 1,146 to 2,007 s each on 16 vCPUs (AMD EPYC)."]}